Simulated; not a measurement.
{"formula": "Mn2PtO6", "space_group": "P321", "property": "magnetic ground state among collinear orders", "method": {"name": "r²SCAN+U (U = 1.7 eV on Mn)", "program": "dft", "known_error": "On oxides and halides with a U in our tests, it told rightly whether a magnet has a net moment or is an antiferromagnet in 158 of 184, missed measured ordered moments by 0.3 μB on average, and gave an order to 10 of 11 that really have none. Its competing phases and elements may have used any of our builds. Put on one zero, their energies agreed within 0.13 meV per atom in nine of ten, but about one magnetic run in fifty ended in another state."}, "notes": ["The moments are spins alone, and a site's is that within a sphere whose radius is about 0.4 of its atom's shortest bond.", "A label such as Mn1 counts that element's sites, in the structure's order.", "The values with spin–orbit coupling rest on a further run, with no atom moved and the spins started along c. All the others leave it out.", "In our tests on oxides, the gap in r²SCAN with a U missed measured ones by 0.5 eV on average, and was about as often too wide as too narrow."], "caution": "Some of these results are doubtful; see the notes after them.", "structure": {"cell": {"a": 8.405, "c": 4.26}, "sites": [["Mn", "3e", 0.3487, 0, 0], ["Mn", "3f", 0.6822, 0, 0.5], ["Pt", "1a", 0, 0, 0], ["Pt", "2d", "1/3", "2/3", 0.492], ["O", "6g", 0.1064, 0.231, 0.2404], ["O", "6g", 0.1029, 0.5662, 0.2469], ["O", "6g", 0.2198, 0.7836, 0.738]], "relaxed_in": "r²SCAN+U (U = 1.7 eV on Mn)", "starting_structure": "a calculated one from the Alexandria database"}, "values": {"magnetic_order": "ferrimagnetic", "kind_of_order_is_decided_in_this_method": true, "net_moment_μB_per_formula_unit": 0.0, "site_moments_μB": {"Mn1": 2.62, "Mn2": -2.57, "Pt2": -0.04}, "with_spin_orbit": {"sizes_of_spin_moments_μB": {"Mn": 2.6}}, "without_it_on_the_same_k_points": {"sizes_of_spin_moments_μB": {"Mn": 2.6}}, "list_of_orders": [{"order": "the ground state's order (spins opposed in all of the Mn1–Mn2 pairs at 3.54 Å and none of the Mn1–Mn1 pairs at 4.74 Å)", "energy_meV_per_magnetic_atom": -20}, {"order": "spins opposed in half of the Mn1–Mn2 pairs at 3.54 Å and none of the Mn1–Mn1 pairs at 4.74 Å", "energy_meV_per_magnetic_atom": -12.5}, {"order": "spins opposed in half of the Mn1–Mn2 pairs at 3.54 Å and 1/3 of the Mn1–Mn1 pairs at 4.74 Å", "energy_meV_per_magnetic_atom": -10.2}, {"order": "parallel spins", "energy_meV_per_magnetic_atom": 0}]}, "ground_state": {"method": "r²SCAN+U", "program": "dft", "energy_above_hull_meV_per_atom": 69}, "notes_on_the_results": {"notes": ["By their coarse meshes of k-points, the list's energies can be several meV off.", "Its opposed Mn moments are equal, as in an antiferromagnet, and it counts as ferrimagnetic only because no symmetry relates their sites. Spins are opposed in all of the Mn1–Mn2 pairs at 3.52 Å and in none of the Mn1–Mn1 pairs at 4.26 Å.", "This is the lowest state found from 14 collinear starts. The list's distances and energies, per Mn, are from rougher runs with fewer k-points, on the structure relaxed from parallel spins. With the two compared states relaxed and with the full k-points, this state lies 28 meV per Mn below parallel spins. The list leaves out further states, from −8.5 up. In the list, the state at 0 is a metal."]}}